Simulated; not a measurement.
{"formula": "K2PaNbO6", "space_group": "P4mm", "property": "refractive index and optical absorption", "method": {"name": "r²SCAN by independent particles, moved to HSE06's gap, without excitons, local fields, phonons or spin–orbit coupling", "program": "dft", "known_error": "In our tests on 54 crystals with direct gaps over 1.2 eV, it missed the refractive index measured below the gap by 3% on average, while Abbe numbers were about a quarter too high, and absorption near the edge was often only half the measured."}, "notes": ["If p, d or f levels of Pa form a band edge, spin–orbit coupling mixes them, which can brighten a weak or forbidden transition, though not one that parity forbids, and can shrink the spread between polarisations. r²SCAN misplaces the f levels of Pa, so the transitions from or to them are unreliable.", "The onsets share the error of HSE06's gap. In our three tests on gaps that end in an empty f level, HSE06 without spin–orbit coupling lay 0 to 1.1 eV above the measured optical gap.", "The remaining notes are on the crystal's structure and ground state.", "Few compounds of Pa have been made, so a missing competing phase is likelier than usual.", "Where empty 5f levels set the gap, that in r²SCAN can be far narrower than a hybrid functional's, and we haven't tested it against measurement.", "With spin–orbit coupling a gap in r²SCAN is usually too narrow, so it needn't be nearer the real one than the gap without."], "structure": {"cell": {"a": 5.865, "c": 4.332}, "sites": [["K", "2c", 0.5, 0, 0], ["Pa", "1a", 0, 0, 0.4778], ["Nb", "1b", 0.5, 0.5, 0.5361], ["O", "1a", 0, 0, 0.9765], ["O", "1b", 0.5, 0.5, 0.9537], ["O", "4d", 0.2623, 0.2623, 0.4689]], "relaxed_in": "r²SCAN", "starting_structure": "a calculated one from the Alexandria database"}, "values": {"refractive_index_at_long_wavelengths": 2.02, "electronic_permittivity": 4.09, "refractive_index_at_589_nm": 2.08, "refractive_index_at_589_nm_by_polarisation": {"across c": 2.09, "along c": 2.05}, "birefringence_at_long_wavelengths": 0.03, "birefringence_at_589_nm": 0.039, "abbe_number": 26, "onset_of_direct_absorption_at_1_per_μm_eV": 4.45, "onset_above_band_gap_eV": 0.09, "onset_of_direct_absorption_at_10_per_μm_eV": 5.19, "direct_absorption_at_589_nm_per_μm": 0, "efficiency_of_an_ideal_solar_cell_0.5_μm_thick_by_direct_absorption_percent": 0.0}, "ground_state": {"method": "r²SCAN", "program": "dft", "energy_above_hull_meV_per_atom": 9, "magnetic_order": "none"}, "notes_on_the_results": {"notes": ["Every transition is moved up by 0.94 eV, which makes the least direct gap 4.37 eV, as in HSE06. The band gap in HSE06 is 4.35 eV, and without phonons nothing is absorbed between the two.", "The transition across r²SCAN's least direct gap, at Γ, is forbidden or nearly so: its Kane energy 2|p|²/m is under 0.01 eV. The first transition at that point whose mean Kane energy is 1 eV or more lies 1.26 eV higher.", "Some polarisation reaches 1 per μm at 4.43 eV, and at 4.83 eV all of them do, a spread of 0.41 eV. By axis, it is first reached at 4.43 eV across c and 4.83 eV along c.", "Up to 11 eV, the mean ε₂, smoothed by 0.1 eV, has peaks of 6.8 at 5.8 eV and 4.1 at 9.6 eV.", "Spin–orbit coupling, which is left out, narrows the band gap by 0.11 eV, but hardly changes the least direct one."]}, "run_times": {"this_property": ["HSE06 single point with band energies (10 atoms, 54 k-points, bands at 5 k-points): 64 s on 16 vCPUs (Intel Xeon).", "r²SCAN single point with independent-particle optics (10 atoms, 175 k-points, 89 bands, k·p interpolation between the k-points): 61 s on 4 vCPUs (Intel Xeon).", "r²SCAN single point with independent-particle optics (10 atoms, 175 k-points, 1 k-point for the optics, 34 empty bands): 29 s on 4 vCPUs (Intel Xeon).", "Together these used 23 vCPU-minutes."]}}